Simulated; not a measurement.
{"formula": "CaZn2Al", "space_group": "Cmcm", "property": "Bader charges", "method": {"name": "r²SCAN, with Bader's analysis of the density", "program": "our DFT code", "known_error": "In our tests on over 100 crystals, our DFT code's and VASP's mean charges of an element differed by 0.01 e in the median, and by about 0.3 e at most, in perchlorates, where our DFT code's match a calculation with all the electrons."}, "notes": ["A Bader charge is not an oxidation state: in a salt it's usually smaller, and in an alloy it also counts how the atoms share the space.", "Our own script averages the atoms' charges, and gives any maximum of the density on a bond between two like atoms of a non-metal or metalloid to those atoms.", "Electrons between the atoms, as in an electride, count as an atom's unless the density has a maximum there."], "structure": {"cell": {"a": 4.408, "b": 10.55, "c": 6.652}, "sites": [["Ca", "4c", 0, 0.0841, 0.25], ["Zn", "8f", 0, 0.3777, 0.0602], ["Al", "4c", 0, 0.7911, 0.25]], "relaxed_in": "r²SCAN", "starting_structure": "a calculated one from the Alexandria database"}, "values": {"mean_charges_e": {"Ca": 1.34, "Zn": -0.72, "Al": 0.1}, "mean_basin_volumes_Å3": {"Ca": 14.0, "Zn": 22.1, "Al": 19.1}}, "ground_state": {"method": "r²SCAN", "program": "our DFT code", "energy_above_hull_meV_per_atom": 39, "magnetic_order": "none"}, "run_times": {"this_property": ["Our DFT code, r²SCAN single point with Bader charges (8 atoms, 576 k-points): 21 s on 4 vCPUs (AMD EPYC)."]}}